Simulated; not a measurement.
{"material": "La₀.₅Y₀.₅GaO₃/BaTi₀.₅Ge₀.₅O₃ on SrTiO₃(001)", "family": "junctions of perovskite oxides", "design": {"substrate": "SrTiO3", "face": "001", "first": "La0.5Y0.5GaO3", "second": "BaTi0.5Ge0.5O3"}, "junction": "La₀.₅Y₀.₅GaO₃/BaTi₀.₅Ge₀.₅O₃ on SrTiO₃(001)", "structure": "perovskite", "substrate": "SrTiO₃", "face": "(001)", "method": {"program": "dft", "version": "0.2.0 for most permittivities and relaxations of superlattices", "settings": "PAW at 520 eV. Each layer is relaxed in r²SCAN as a strained bulk crystal. Its band edges are those of a dielectric-dependent hybrid, which is PBE0 with its share of exact exchange set once to the inverse of the layer's electronic permittivity in r²SCAN. r²SCAN adds the shifts from a finer k-mesh and from spin–orbit coupling. The potentials at the atoms of an r²SCAN superlattice line up the two layers, whose middles are held while the interfaces relax, and the barriers are the mean of its two interfaces'."}, "check_against_measurements": {"summary": "The barrier for holes was compared with five measured junctions (Schafranek et al., 2011; Treske et al., 2015; Baniecki et al., 2017; Kim et al., 2019; Hoffmann et al., 2026), which are too few for a verdict. Two of the five are photoemission values that their authors think 0.3 and 0.4 eV too small, and two more junctions were left out since laboratories disagree. Its mean error was 0.58 eV in a value, more than the measured values' mean size of 0.34 eV, and 0.43 eV in a change between two junctions, which beats predicting no change (0.73 eV) only through one of the five. Two barriers calculated as 1.1 eV were measured as 0.16 and 0.30 eV, and one calculated as −0.54 eV as 0.15 eV. HSE06, which hadn't been chosen beforehand, did better on the same five, with 0.37 eV in a value and 0.16 eV in a change. The barrier for electrons did worse than predicting no change, with a mean error of 1.2 eV on six junctions, whose values were derived from valence offsets and gaps, or from tunnelling fits that their authors call underestimates (Kim et al., 2017 and 2019; Cho et al., 2021). Alloys and the gaps are unchecked.", "properties": {"barrier for holes": {"bar": "missed, with too few cases, an error in a change of 0.43 eV, against a bar of 0.35 and 0.73 for predicting no change, and an error in a value of 0.58 eV, against a bar of 0.17", "least_change_taken_as_resolved": "0.75 eV"}}, "failed": {"barrier for electrons": "an error in a change of 0.83 eV, against a bar of 0.13 and 0.27 for predicting no change"}}, "warnings": "An alloy is one small ordered cell, the interfaces are undoped, and the atoms don't vibrate. Whether a layer could be grown, or would relax its strain, separate or take another structure, is untested. Each bulk layer keeps a centre of inversion, so a ferroelectric is calculated unpolarised. The superlattice's free planes can polarise. In five junctions with a titanate, barring their moves in the plane changed the r²SCAN line-up by up to 0.05 eV. Relaxed in the DFT code's r²SCAN, eleven alloys' lattice constants lay from 0.1% below to 0.8% above the interpolated ones, so an alloy's strains can be out by that much. Two B cations in equal amounts are in rock-salt order, whose gap may be far from a random alloy's. The layers share an AO plane at one interface and a BO₂ plane at the other, and the barriers are the mean of the two. Those planes leave no charge even where the cations' valences differ, so any electron gas is left out.", "definitions": "The barrier for electrons is the second layer's conduction edge less the first's, and that for holes is the first's valence edge less the second's. Of the four methods, the last is the result, and the only one that the check against measurements speaks of. The substrate only sets the lattice in the plane. Strain is positive under tension, against a lattice that in an alloy is interpolated linearly between calculated ones.", "barriers_from_the_first_layer_into_the_second_eV": {"r²SCAN": {"electrons": -1.29, "holes": -0.085}, "HSE06": {"electrons": -1.171, "holes": -0.078}, "dielectric-dependent hybrid": {"electrons": -1.243, "holes": -0.279}, "that hybrid with spin–orbit coupling": {"electrons": -1.245, "holes": -0.275}}, "calculated_alignment": "straddling (type I)", "layers": [{"material": "La₀.₅Y₀.₅GaO₃", "is_an_ordered_model_of_an_alloy": true, "strains_along_the_cell_vectors_in_the_plane_percent": [1.53, 1.53], "principal_strains_in_the_plane_percent": [1.53, 1.53], "strain_along_the_growth_percent": -1.16, "mean_bonds_A": {"Ga–O": 1.998}, "mean_B_O_B_angles_degrees": {"in the plane": 152.4, "across the plane": 149.5}, "electronic_permittivity_r2scan": 4.43, "share_of_exact_exchange": 0.226, "orbitals_of_the_edges_r2scan": {"valence": {"O 2p": 0.93, "Ga 3d": 0.005, "La 5p": 0.017, "La 5d": 0.034, "La 4f": 0.006}, "conduction": {"O 2s": 0.274, "O 2p": 0.128, "Ga 4s": 0.449, "La 5s": 0.009, "La 6s": 0.072, "La 4f": 0.005, "Y 5s": 0.052, "Y 4d": 0.006}}, "gap_eV": {"r²SCAN": 4.411, "HSE06": 5.44, "dielectric-dependent hybrid": 5.931, "that hybrid with spin–orbit coupling": 5.928}, "structure_before_relaxing_A": {"symbols": ["O", "O", "O", "O", "O", "O", "O", "O", "O", "O", "O", "O", "Ga", "Ga", "Ga", "Ga", "La", "Y", "La", "Y"], "cell": [[5.524, 0.0, 0.0], [0.0, 5.524, 0.0], [0.0, 0.0, 7.625418]], "positions": [[1.2429, 1.5191, -0.190629], [4.0049, 1.2429, 0.190629], [1.5191, 4.2811, -0.190629], [4.2811, 4.0049, 0.190629], [0.276209, 0.0, 1.906355], [2.485791, 2.762, 1.906355], [1.2429, 1.5191, 4.003338], [4.0049, 1.2429, 3.62208], [1.5191, 4.2811, 4.003338], [4.2811, 4.0049, 3.62208], [-0.276209, 0.0, 5.719064], [3.038209, 2.762, 5.719064], [0.0, 0.0, 0.0], [2.762, 2.762, 0.0], [0.0, 0.0, 3.812709], [2.762, 2.762, 3.812709], [2.762, 0.0, 1.906355], [0.0, 2.762, 1.906355], [2.762, 0.0, 5.719064], [0.0, 2.762, 5.719064]]}, "structure_after_relaxing_A": {"symbols": ["O", "O", "O", "O", "O", "O", "O", "O", "O", "O", "O", "O", "Ga", "Ga", "Ga", "Ga", "La", "Y", "La", "Y"], "cell": [[5.524, 0.0, 0.0], [0.0, 5.524, 0.0], [0.0, 0.0, 7.605516]], "positions": [[1.12423, 1.641312, 7.224659], [3.945037, 1.183939, 0.330464], [1.578963, 4.340061, 7.275052], [4.39977, 3.882688, 0.380857], [0.427728, 0.210211, 1.901379], [2.205933, 2.818322, 1.901379], [1.12423, 1.641312, 4.183615], [3.945037, 1.183939, 3.472294], [1.578963, 4.340061, 4.133222], [4.39977, 3.882688, 3.421901], [5.096272, -0.210211, 5.704137], [3.318067, 2.705678, 5.704137], [0.0, 0.0, -0.0], [2.762, 2.762, -0.0], [0.0, 0.0, 3.802758], [2.762, 2.762, 3.802758], [2.80163, -0.22355, 1.901379], [-0.064001, 2.479912, 1.901379], [2.72237, 0.22355, 5.704137], [0.064001, 3.044088, 5.704137]]}}, {"material": "BaTi₀.₅Ge₀.₅O₃", "is_an_ordered_model_of_an_alloy": true, "strains_along_the_cell_vectors_in_the_plane_percent": [-1.27, -1.27], "principal_strains_in_the_plane_percent": [-1.27, -1.27], "strain_along_the_growth_percent": 0.84, "mean_bonds_A": {"Ti–O": 1.994, "Ge–O": 1.94}, "mean_B_O_B_angles_degrees": {"in the plane": 180.0, "across the plane": 180.0}, "electronic_permittivity_r2scan": 5.16, "share_of_exact_exchange": 0.194, "orbitals_of_the_edges_r2scan": {"valence": {"O 2p": 1.0}, "conduction": {"O 2p": 0.107, "Ti 3d": 0.857, "Ba 5s": 0.006, "Ba 6s": 0.03}}, "gap_eV": {"r²SCAN": 3.036, "HSE06": 4.191, "dielectric-dependent hybrid": 4.409, "that hybrid with spin–orbit coupling": 4.408}, "structure_before_relaxing_A": {"symbols": ["O", "O", "O", "O", "O", "O", "O", "O", "O", "O", "O", "O", "Ti", "Ge", "Ge", "Ti", "Ba", "Ba", "Ba", "Ba"], "cell": [[5.524, 0.0, 0.0], [0.0, 5.524, 0.0], [0.0, 0.0, 7.97286]], "positions": [[1.2429, 1.5191, -0.199335], [4.0049, 1.2429, 0.199335], [1.5191, 4.2811, -0.199335], [4.2811, 4.0049, 0.199335], [0.276182, 0.0, 1.993215], [2.485818, 2.762, 1.993215], [1.2429, 1.5191, 4.185765], [4.0049, 1.2429, 3.787095], [1.5191, 4.2811, 4.185765], [4.2811, 4.0049, 3.787095], [-0.276182, 0.0, 5.979645], [3.038182, 2.762, 5.979645], [0.0, 0.0, 0.0], [2.762, 2.762, 0.0], [0.0, 0.0, 3.98643], [2.762, 2.762, 3.98643], [2.762, 0.0, 1.993215], [0.0, 2.762, 1.993215], [2.762, 0.0, 5.979645], [0.0, 2.762, 5.979645]]}, "structure_after_relaxing_A": {"symbols": ["O", "O", "O", "O", "O", "O", "O", "O", "O", "O", "O", "O", "Ti", "Ge", "Ge", "Ti", "Ba", "Ba", "Ba", "Ba"], "cell": [[5.524, 0.0, 0.0], [0.0, 5.524, 0.0], [1.5e-05, 0.0, 7.978384]], "positions": [[1.401869, 1.401851, 7.978392], [4.122149, 1.401855, -7e-06], [1.401866, 4.122145, 7.978391], [4.122145, 4.122149, -8e-06], [1e-05, -3e-06, 2.017014], [2.761998, 2.761997, 1.972178], [1.360156, 1.360145, 3.989185], [4.163862, 1.360149, 3.9892], [1.360153, 4.163851, 3.989184], [4.163859, 4.163855, 3.989199], [5.524005, 3e-06, 5.96137], [2.762017, 2.762003, 6.006206], [-0.0, -0.0, -0.0], [2.762, 2.762, -0.0], [7e-06, -0.0, 3.989192], [2.762007, 2.762, 3.989192], [2.762009, 1e-06, 1.994601], [-1e-06, 2.762001, 1.994591], [2.762006, -1e-06, 5.983783], [1.6e-05, 2.761999, 5.983793]]}}], "superlattice": {"thicknesses_A": {"BaTi₀.₅Ge₀.₅O₃": 21.9, "La₀.₅Y₀.₅GaO₃": 24.7}, "atoms_held": [1, 3, 6, 8, 11, 14, 17, 20, 23, 26, 29, 31, 34, 36, 39, 42, 45, 48, 51, 53, 56, 59, 63, 66, 70, 73, 76, 79, 82, 85, 89, 92, 95, 98, 102, 105, 108, 111, 115, 118], "structure_before_relaxing_A": {"symbols": ["O", "O", "O", "O", "O", "O", "O", "O", "O", "O", "O", "O", "O", "O", "O", "O", "O", "O", "O", "O", "O", "O", "O", "O", "O", "O", "O", "O", "O", "O", "O", "O", "O", "Ti", "Ti", "Ti", "Ge", "Ge", "Ge", "Ge", "Ge", "Ti", "Ti", "Ti", "Ba", "Ba", "Ba", "Ba", "Ba", "Ba", "Ba", "Ba", "Ba", "Ba", "Ba", "O", "O", "O", "O", "O", "O", "O", "O", "O", "O", "O", "O", "O", "O", "O", "O", "O", "O", "O", "O", "O", "O", "O", "O", "O", "O", "O", "O", "O", "O", "O", "O", "O", "O", "O", "O", "O", "O", "O", "Ga", "Ga", "Ga", "Ga", "Ga", "Ga", "Ga", "Ga", "Ga", "Ga", "Ga", "Ga", "Ga", "La", "La", "La", "Y", "Y", "Y", "La", "La", "La", "La", "Y", "Y", "Y"], "cell": [[5.524, 0.0, 0.0], [0.0, 5.524, 0.0], [4.1e-05, 0.0, 46.658483]], "positions": [[1.401854, 1.401851, 8e-06], [1.401869, 1.401851, 7.978392], [1.401884, 1.401851, 15.956776], [4.122164, 1.401855, 7.978377], [4.122179, 1.401855, 15.956761], [1.401851, 4.122145, 7e-06], [1.401866, 4.122145, 7.978391], [1.401881, 4.122145, 15.956775], [4.12216, 4.122149, 7.978376], [4.122175, 4.122149, 15.95676], [1e-05, 5.523997, 2.017014], [2.5e-05, 5.523997, 9.995398], [4e-05, 5.523997, 17.973782], [2.761998, 2.761997, 1.972178], [2.762013, 2.761997, 9.950562], [2.762028, 2.761997, 17.928946], [1.360156, 1.360145, 3.989185], [1.360171, 1.360145, 11.967569], [1.360186, 1.360145, 19.945953], [4.163862, 1.360149, 3.9892], [4.163877, 1.360149, 11.967584], [4.163892, 1.360149, 19.945968], [1.360153, 4.163851, 3.989184], [1.360168, 4.163851, 11.967568], [1.360183, 4.163851, 19.945952], [4.163859, 4.163855, 3.989199], [4.163874, 4.163855, 11.967583], [4.163889, 4.163855, 19.945967], [5e-06, 3e-06, 5.96137], [2e-05, 3e-06, 13.939754], [2.762017, 2.762003, 6.006206], [2.762032, 2.762003, 13.98459], [2.762047, 2.762003, 21.962974], [0.0, 0.0, -0.0], [1.5e-05, 0.0, 7.978384], [3e-05, 0.0, 15.956768], [2.762015, 2.762, 7.978384], [2.76203, 2.762, 15.956768], [7e-06, 0.0, 3.989192], [2.2e-05, 0.0, 11.967576], [3.7e-05, 0.0, 19.94596], [2.762007, 2.762, 3.989192], [2.762022, 2.762, 11.967576], [2.762037, 2.762, 19.94596], [2.762009, 1e-06, 1.994601], [2.762024, 1e-06, 9.972985], [2.762039, 1e-06, 17.951369], [5.523999, 2.762001, 1.994591], [1.4e-05, 2.762001, 9.972975], [2.9e-05, 2.762001, 17.951359], [2.762006, 5.523999, 5.983783], [2.762021, 5.523999, 13.962167], [1.6e-05, 2.761999, 5.983793], [3.1e-05, 2.761999, 13.962177], [4.6e-05, 2.761999, 21.940561], [1.124271, 1.641312, 23.461078], [1.124271, 1.641312, 31.066594], [1.124271, 1.641312, 38.67211], [3.945078, 1.183939, 24.172399], [3.945078, 1.183939, 31.777915], [3.945078, 1.183939, 39.383431], [3.945037, 1.183939, 0.330464], [1.579004, 4.340061, 23.511471], [1.579004, 4.340061, 31.116987], [1.579004, 4.340061, 38.722503], [4.399811, 3.882688, 24.222792], [4.399811, 3.882688, 31.828308], [4.399811, 3.882688, 39.433824], [4.39977, 3.882688, 0.380857], [0.427769, 0.210211, 25.743314], [0.427769, 0.210211, 33.34883], [0.427769, 0.210211, 40.954346], [2.205974, 2.818322, 25.743314], [2.205974, 2.818322, 33.34883], [2.205974, 2.818322, 40.954346], [1.124271, 1.641312, 28.02555], [1.124271, 1.641312, 35.631066], [1.124271, 1.641312, 43.236582], [3.945078, 1.183939, 27.314229], [3.945078, 1.183939, 34.919745], [3.945078, 1.183939, 42.525261], [1.579004, 4.340061, 27.975157], [1.579004, 4.340061, 35.580673], [1.579004, 4.340061, 43.186189], [4.399811, 3.882688, 27.263836], [4.399811, 3.882688, 34.869352], [4.399811, 3.882688, 42.474868], [5.096313, 5.313789, 21.940556], [5.096313, 5.313789, 29.546072], [5.096313, 5.313789, 37.151588], [5.096313, 5.313789, 44.757104], [3.318108, 2.705678, 29.546072], [3.318108, 2.705678, 37.151588], [3.318108, 2.705678, 44.757104], [4.1e-05, 0.0, 23.841935], [4.1e-05, 0.0, 31.447451], [4.1e-05, 0.0, 39.052967], [2.762041, 2.762, 23.841935], [2.762041, 2.762, 31.447451], [2.762041, 2.762, 39.052967], [2.762, 2.762, 0.0], [4.1e-05, 0.0, 27.644693], [4.1e-05, 0.0, 35.250209], [4.1e-05, 0.0, 42.855725], [2.762041, 2.762, 27.644693], [2.762041, 2.762, 35.250209], [2.762041, 2.762, 42.855725], [2.801671, 5.30045, 25.743314], [2.801671, 5.30045, 33.34883], [2.801671, 5.30045, 40.954346], [5.46004, 2.479912, 25.743314], [5.46004, 2.479912, 33.34883], [5.46004, 2.479912, 40.954346], [2.722411, 0.22355, 21.940556], [2.722411, 0.22355, 29.546072], [2.722411, 0.22355, 37.151588], [2.722411, 0.22355, 44.757104], [0.064042, 3.044088, 29.546072], [0.064042, 3.044088, 37.151588], [0.064042, 3.044088, 44.757104]]}, "structure_after_relaxing_A": {"symbols": ["O", "O", "O", "O", "O", "O", "O", "O", "O", "O", "O", "O", "O", "O", "O", "O", "O", "O", "O", "O", "O", "O", "O", "O", "O", "O", "O", "O", "O", "O", "O", "O", "O", "Ti", "Ti", "Ti", "Ge", "Ge", "Ge", "Ge", "Ge", "Ti", "Ti", "Ti", "Ba", "Ba", "Ba", "Ba", "Ba", "Ba", "Ba", "Ba", "Ba", "Ba", "Ba", "O", "O", "O", "O", "O", "O", "O", "O", "O", "O", "O", "O", "O", "O", "O", "O", "O", "O", "O", "O", "O", "O", "O", "O", "O", "O", "O", "O", "O", "O", "O", "O", "O", "O", "O", "O", "O", "O", "O", "Ga", "Ga", "Ga", "Ga", "Ga", "Ga", "Ga", "Ga", "Ga", "Ga", "Ga", "Ga", "Ga", "La", "La", "La", "Y", "Y", "Y", "La", "La", "La", "La", "Y", "Y", "Y"], "cell": [[5.524, 0.0, 0.0], [0.0, 5.524, 0.0], [4.1e-05, 0.0, 46.658483]], "positions": [[1.298349, 1.461915, -0.301176], [1.401869, 1.401851, 7.978392], [1.39285, 1.397071, 15.940378], [4.122164, 1.401855, 7.978377], [4.126235, 1.397931, 15.954603], [1.40004, 4.180472, -0.281433], [1.401866, 4.122145, 7.978391], [1.393783, 4.124714, 15.939051], [4.12216, 4.122149, 7.978376], [4.126657, 4.122819, 15.954207], [0.074183, 5.539178, 2.003514], [2.5e-05, 5.523997, 9.995398], [0.023297, 5.516114, 17.987753], [2.698343, 2.761928, 2.042736], [2.762013, 2.761997, 9.950562], [2.734756, 2.760455, 17.882177], [1.360657, 1.356453, 4.009922], [1.360171, 1.360145, 11.967569], [1.380855, 1.304059, 20.033032], [4.175142, 1.358586, 3.967252], [4.163877, 1.360149, 11.967584], [4.138634, 1.3452, 19.883021], [1.354441, 4.171006, 4.005754], [1.360168, 4.163851, 11.967568], [1.377472, 4.189337, 20.028731], [4.171812, 4.178594, 3.964749], [4.163874, 4.163855, 11.967583], [4.125298, 4.175078, 19.886126], [5.517572, 0.002103, 5.965448], [2e-05, 3e-06, 13.939754], [2.766512, 2.764009, 6.024714], [2.762032, 2.762003, 13.98459], [2.89445, 2.725949, 21.822836], [-0.068672, 0.039576, 0.02861], [1.5e-05, 0.0, 7.978384], [0.001791, -0.003158, 15.933087], [2.762015, 2.762, 7.978384], [2.759823, 2.760669, 15.955058], [0.003747, 0.004885, 4.011054], [2.2e-05, 0.0, 11.967576], [-0.013582, -0.002493, 19.929839], [2.74529, 2.762895, 3.969771], [2.762022, 2.762, 11.967576], [2.807412, 2.776523, 19.945058], [2.7625, 0.000593, 2.01502], [2.762024, 1e-06, 9.972985], [2.753778, 0.001598, 17.922886], [5.51955, 2.774792, 1.995941], [1.4e-05, 2.762001, 9.972975], [0.007109, 2.756813, 17.941531], [2.764933, 5.525552, 5.990875], [2.762021, 5.523999, 13.962167], [-0.003858, 2.76467, 5.98898], [3.1e-05, 2.761999, 13.962177], [0.0237, 2.758478, 21.958784], [1.419242, 1.359977, 23.652526], [1.124271, 1.641312, 31.066594], [1.123622, 1.641685, 38.667147], [4.111655, 1.262732, 24.087722], [3.945078, 1.183939, 31.777915], [3.946968, 1.184072, 39.382969], [4.107886, 1.333428, 0.05309], [1.629782, 4.290971, 23.601234], [1.579004, 4.340061, 31.116987], [1.578641, 4.337436, 38.721903], [4.352324, 3.951514, 24.206342], [4.399811, 3.882688, 31.828308], [4.398567, 3.882408, 39.435724], [4.196023, 4.125034, 0.073036], [0.402327, 0.17869, 25.792042], [0.427769, 0.210211, 33.34883], [0.428951, 0.212246, 40.938982], [2.23859, 2.81455, 25.784216], [2.205974, 2.818322, 33.34883], [2.208202, 2.807709, 40.945257], [1.108858, 1.658011, 28.022898], [1.124271, 1.641312, 35.631066], [1.096578, 1.651582, 43.224347], [3.941209, 1.184917, 27.319611], [3.945078, 1.183939, 34.919745], [3.923639, 1.151341, 42.538887], [1.58902, 4.349495, 27.987365], [1.579004, 4.340061, 35.580673], [1.59379, 4.353455, 43.153075], [4.414761, 3.87056, 27.286908], [4.399811, 3.882688, 34.869352], [4.424929, 3.8579, 42.490654], [5.281397, 5.501795, 21.825684], [5.093217, 5.315849, 29.555059], [5.096313, 5.313789, 37.151588], [5.18321, 5.350565, 44.717671], [3.319088, 2.704797, 29.555542], [3.318108, 2.705678, 37.151588], [3.248638, 2.735978, 44.69943], [0.073708, -0.061111, 23.86988], [4.1e-05, 0.0, 31.447451], [0.001176, 0.000577, 39.044317], [2.764893, 2.720429, 23.894488], [2.762041, 2.762, 31.447451], [2.762377, 2.757901, 39.045259], [2.775033, 2.799349, -0.024449], [-0.004976, -0.010753, 27.66261], [4.1e-05, 0.0, 35.250209], [0.017034, -0.00348, 42.824798], [2.775041, 2.784718, 27.660517], [2.762041, 2.762, 35.250209], [2.733455, 2.733422, 42.838245], [2.799122, 5.362465, 25.690487], [2.801671, 5.30045, 33.34883], [2.808623, 5.286042, 40.952327], [5.485697, 2.473177, 25.806276], [5.46004, 2.479912, 33.34883], [5.45991, 2.475308, 40.945512], [2.747163, 0.05418, 21.891617], [2.719921, 0.231328, 29.53963], [2.722411, 0.22355, 37.151588], [2.747015, 0.138248, 44.776472], [0.065087, 3.04723, 29.552369], [0.064042, 3.044088, 37.151588], [-0.000113, 3.016245, 44.726704]]}}, "run_times": ["r²SCAN relaxation of a strained layer in the DFT code, 4 runs (20 atoms): 24 to 44 s each on 16 vCPUs (AMD EPYC).", "r²SCAN bands and permittivity of a strained layer in the DFT code, 2 runs (20 atoms): 39 to 170 s each on 16 vCPUs (AMD EPYC, Intel Xeon).", "r²SCAN, HSE06, dielectric-dependent hybrid and spin–orbit levels of a strained layer in the DFT code, 2 runs (20 atoms): 67 to 218 s each on 16 vCPUs (AMD EPYC, Intel Xeon).", "r²SCAN relaxation of the superlattice (120 atoms): 190 s on 16 vCPUs (AMD EPYC)."]}